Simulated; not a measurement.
{"fragment": "CH3CH2CH2CH2", "formula": "C4H9", "face": "Mo₃Si(110)", "about": "Part of a network of reactions for the thermal atomic layer deposition of Mo3Si on itself. The slab was cut from the crystal at rev-vdW-DF2's lattice (a = 4.891 Å), and is 6.7 Å thick, with its lowest 44% of atoms held and Si outermost. In rev-vdW-DF2 it had the lowest surface energy of 15 endings of 5 low-index faces that aren't polar, each in its smallest cell, at chemical potentials midway between those of the film's equilibria with its two neighbouring solids. In rev-vdW-DF2's tests of this slab with Cl, CO and an adatom, a finer k-mesh than the energies' moved an energy of adsorption by up to 0.008 eV (0.5%), a wider cell (where the site was the same) by 0.005 eV (0.3%), and more held layers by 0.05 eV (3.1%), where the percentages are of those energies' mean size.", "method": "Plane-wave PAW DFT. rev-vdW-DF2 made the structures and vibrations, from starts that learned potentials proposed, and r²SCAN+rVV10, optB88-vdW and RPBE are single points on those structures. optB88-vdW is close kin to rev-vdW-DF2, so their agreement shows little, and RPBE has no dispersion, so it binds large fragments too weakly. A star marks what is adsorbed. Each fragment is alone in its cell on a clean face, where a film that grows is crowded and rough. Energies are electronic, with no zero-point energy unless they say so. The slab is Mo48Si24, with its lowest 32 atoms held, in a cell of 1.35 nm² by 25 Å, with a dipole correction. Its k-mesh is 2×2 shifted for structures and 3×3 shifted for energies, which are extrapolated from a Gaussian smearing of 0.2 eV. Each energy had a search for lower electronic states. rev-vdW-DF2's also tested for a magnet, and the other methods have spin only where it found one. Free molecules and solids were relaxed in rev-vdW-DF2 too, in cells and meshes of their own, and each method has one cutoff for them and the slab. Atoms count as bonded within 1.22 times the sum of their covalent radii plus 0.1 Å, and hollows of different stacking aren't told apart. Wavenumbers are with the slab held still, so by the reduced mass the stretch of a bond to one of its atoms is too low, by up to about half where that atom is much the lighter.", "search": "The learned potential PET-MAD relaxed 112 starts, which were made by docking it at random sites. It then tried 64 changes to the lowest. Another learned potential relaxed 144 more starts. DFT relaxed 5 of the proposed structures.", "known_errors": ["Against 9 binding energies of H, O and small molecules on Ru, Rh and Ir, derived from measurements, the mean absolute error was 0.33 eV (29% of the mean size) in rev-vdW-DF2, 0.49 (43%) in r²SCAN+rVV10, 0.33 (29%) in optB88-vdW and 0.29 (25%) in RPBE. In rev-vdW-DF2, all of them were too strong. RPBE's error is mostly that of NH₃ and two alkanes, which it binds too weakly or not at all. In rev-vdW-DF2, 7 differences between them of over 0.2 eV (0.61 on average) were 25% off, and 100% had the right sign. So rev-vdW-DF2 missed our pass mark (0.2 eV and 25%, with differences under 50% off and 85% right in sign). Trends between faces are barely tested. No measured case had a halogen, a precursor or a large ligand, or was on Mo or a compound.", "A random 75 early fragments were searched again, about three times as hard and from another seed. In rev-vdW-DF2 that found a state over 0.1 eV lower (3% of a mean formation energy) in 6 of them, by at most 0.8 eV. The larger ones among them had had about 50 to 65 starts on PET-MAD, where later ones have 112."], "formation_energy_eV": {"reaction": "4 CH4(g) → CH3CH2CH2CH2* + 3.5 H2(g)", "rev-vdW-DF2": 1.76, "r²SCAN+rVV10": 2.01, "optB88-vdW": 1.71, "RPBE": 3.0, "range": "1.29 eV, 61% of their mean size (0.30 eV without RPBE)", "signs": "agree"}, "in_rev-vdW-DF2": {"bonded": "C to 1 Si", "bonds_to_the_slab_Å": {"C1–Si(s)": [1.93]}, "own_bonds_Å": {"C1–C4": 1.53, "C4–C7": 1.52, "C7–C10": 1.52}, "bader_charge_e": -0.59, "bader_charges_e": {"C1": -0.61, "C4": 0.05, "C7": 0.06, "C10": 0.03}, "work_function_eV": {"clean": 4.7, "with_it": 4.33}, "largest_move_of_a_slab_atom_Å": 0.16, "poses_and_their_eV_above_it_on_the_structures_mesh": [["C to 1 Si", 0.0], ["C to 1 Si", 0.02], ["C to 1 Si", 0.14]], "structure_Å": "C1 0.00 0.00 2.03; H2 0.91 -0.57 2.30; H3 -0.86 -0.68 2.18; C4 -0.14 1.26 2.89; H5 -0.05 0.99 3.96; H6 0.70 1.95 2.68; C7 -1.46 1.98 2.68; H8 -1.54 2.26 1.58; H9 -2.31 1.30 2.84; C10 -1.61 3.26 3.48; H11 -1.58 3.04 4.56; H12 -2.57 3.76 3.26; H13 -0.80 3.97 3.26; Si(s) 0.11 0.36 0.14"}, "run_times": ["a search for a fragment's poses with the learned potential PET-MAD (85 atoms): 933 s on 16 vCPUs (Intel Xeon).", "relaxations with a learned potential, and not DFT (85 atoms): 22 s on one shared H100.", "rev-vdW-DF2 relaxation of a slab, 6 runs (72 to 85 atoms): 31 to 394 s each on 16 vCPUs (AMD EPYC, Intel Xeon).", "rev-vdW-DF2 single point on a slab, with a search for lower electronic states, 3 runs (72 to 85 atoms): 15 to 439 s each on 16 vCPUs (AMD EPYC, Intel Xeon).", "r²SCAN+rVV10 single point on a slab, with a search for lower electronic states, 2 runs (72 to 85 atoms): 108 to 129 s each on 16 vCPUs (AMD EPYC).", "optB88-vdW single point on a slab, with a search for lower electronic states, 2 runs (72 to 85 atoms): 43 to 56 s each on 16 vCPUs (AMD EPYC).", "RPBE single point on a slab, with a search for lower electronic states, 2 runs (72 to 85 atoms): 35 to 39 s each on 16 vCPUs (AMD EPYC).", "rev-vdW-DF2 force constants of an adsorbate by finite differences in the DFT code, 3 runs (85 atoms): 361 to 500 s each on 16 vCPUs (AMD EPYC)."]}